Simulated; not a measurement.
{"formula": "CaCoZnP", "space_group": "P4/nmm", "property": "band gap", "method": {"name": "HSE06, without phonons or spin–orbit coupling", "program": "dft", "known_error": "In our tests HSE06 closed several narrow gaps, of up to 0.3 eV, and an optical one of 0.75 eV. A zero can also be false where the real crystal has a lower symmetry."}, "notes": ["The run keeps the crystal's symmetry, so it could miss a gap that needs orbitals or charges to order.", "The remaining notes are on the crystal's structure and ground state.", "r²SCAN puts the magnetic metals Cr, Fe and Co too low in energy beside many of their compounds, so one that has been made can seem unstable, most of all where that element is among its competing phases.", "r²SCAN can give a metal moments that are too large, or that the real one lacks, and can choose the wrong order."], "caution": "The crystal's structure or ground state is in some doubt; see the notes after the results.", "structure": {"origin_choice": 2, "cell": {"a": 3.723, "c": 10.511}, "sites": [["Ca", "2c", 0.25, 0.25, 0.2403], ["Co", "2a", 0.75, 0.25, 0], ["Zn", "2b", 0.75, 0.25, 0.5], ["P", "2c", 0.25, 0.25, 0.8886]], "relaxed_in": "r²SCAN", "starting_structure": "a calculated one from the Alexandria database"}, "values": {"band_gap_eV": 0.0, "sizes_of_the_largest_moments_within_atomic_spheres_μB": {"Co": 0.77}}, "ground_state": {"method": "r²SCAN", "program": "dft", "energy_above_hull_meV_per_atom": 140, "band_gap_eV": 0.0, "magnetic_order": "ferromagnetic", "kind_of_order_is_decided_in_this_method": false}, "notes_on_the_results": {"notes": ["Neither spin has a gap at the Fermi level in HSE06.", "The remaining notes are on the crystal's structure and ground state.", "The magnetic order is undecided, since the lowest states are too close to rank with confidence."]}, "run_times": {"this_property": ["HSE06 single point with band energies (8 atoms, 147 k-points, bands at 12 k-points, spin-polarised): 28 s on 16 vCPUs (AMD EPYC).", "HSE06 single point (8 atoms, 147 k-points, spin-polarised): 36 s on 16 vCPUs (AMD EPYC).", "Together these used 17 vCPU-minutes."]}}